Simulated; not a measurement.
{"formula": "AgSc2S4", "space_group": "Fd-3m", "property": "band gap", "method": {"name": "HSE06, without phonons or spin–orbit coupling", "program": "dft", "known_error": "In our tests HSE06 closed several narrow gaps, of up to 0.3 eV, and an optical one of 0.75 eV. A zero can also be false where the real crystal has a lower symmetry."}, "notes": ["The calculation keeps the crystal's symmetry, so it could miss a gap that needs orbitals or charges to order, or atoms to pair."], "structure": {"origin_choice": 2, "cell": {"a": 10.68}, "sites": [["Ag", "8a", 0.125, 0.125, 0.125], ["Sc", "16d", 0.5, 0.5, 0.5], ["S", "32e", 0.2594, 0.2594, 0.2594]], "relaxed_in": "r²SCAN", "starting_structure": "a calculated one from the Alexandria database"}, "values": {"band_gap_eV": 0.0}, "ground_state": {"method": "r²SCAN", "program": "dft", "energy_above_hull_meV_per_atom": 75, "band_gap_eV": 0.0, "magnetic_order": "none"}, "run_times": {"this_property": ["HSE06 single point with band energies (14 atoms, 4×4×4 k-mesh, bands at 2 k-points): 23 s on 16 vCPUs (AMD EPYC).", "HSE06 single point (14 atoms, 4×4×4 k-mesh): 18 s on 16 vCPUs (AMD EPYC).", "Together these used 11 vCPU-minutes."]}}